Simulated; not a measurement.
{"material": "amorphous SiO₂/largely crystalline HfO₂ with an oxide layer of Ga, at 10.9×10¹⁴ cations/cm²", "family": "thinner and thicker dipole layers between amorphous silica and largely crystalline hafnia", "design": {"dopant": "Ga", "codopant": null, "share": 50, "cations": 12}, "added_cations_1e14_per_cm2": {"Ga": 10.88}, "method": "Learned potentials made this structure. NEP89 quenched the two films, and PET-MAD relaxed them, and then, with every mass set to 25 u, melted the middle of the stack at 5000 K, held it at 3200 K for 4.5 ps, cooled it to 1400 K in 9 ps and then to 100 K, and relaxed it. r²SCAN at 500 eV (PAW, Γ point, dipole correction) then relaxed it for up to 12 steps, towards 0.12 eV/Å. Atoms tagged 0 stayed where the potentials put them, and those tagged 2 moved as one body. The undoped stacks' and crystalline oxides' values were calculated beforehand in the DFT code, with the same PAW files. A threshold shift is the vacuum step of a blank, which is the same stack with a layer of HfO₂, less this stack's. The blank's layer has as many cations as this one. What HSE06 adds to the blank is taken from a blank with eight. No cell was tested for whether bonds still join the silica to the hafnia.", "check_against_measurements": "At this dose the method failed its check. With La, Al and Y, mean shifts from the blank were 0.37 V off, where predicting no shift gives 0.29, though the three came out in the measured order. From the stack with no layer, which wasn't the check's zero, they were 0.20 V off. The measured values were interpolated or scaled from other doses, and the other elements and quantities are unchecked at this one. No measured shift was compared for Ga.", "limits": "There is no silicon channel, gate metal or fixed charge, and the layer was put at the interface by hand. The potentials have no explicit long-range electrostatics. PET-MAD's energies favour large dipoles more than r²SCAN's do, so it probably exaggerates differences between layers. The slab's free faces can set its gap. The melt's height is fixed by an assumed volume for each oxide, which the added thickness mostly repeats.", "note": "This is one small glass. Its step scatters from glass to glass by 0.6 to 1.2 V, depending on the layer, so only the mean of many is a prediction. A state's shares are as the DFT code divides it among the atoms, and another division would give other shares.", "zero_of_the_shifts": "The blank only adds HfO₂ to HfO₂, which should shift nothing, yet its vacuum step lies 0.41 ± 0.05 V from that of the stack with no layer, for an unknown cause. So the zero of these shifts is unsure by about that much, and those from the blank were mostly more negative than the measured ones.", "threshold_shift_of_all_cells_V": {"mean": 0.132, "standard_error": 0.076, "cells": 128, "mean_from_the_stack_with_no_layer": 0.542}, "r2SCAN": {"vacuum_step_hafnia_less_silica_eV": -2.39, "slab_gap_eV": 3.428, "highest_filled_state_shares": {"O": 0.95, "Si": 0.02, "Hf": 0.0, "Ga": 0.03}, "lowest_empty_state_shares": {"O": 0.57, "Si": 0.01, "Hf": 0.08, "Ga": 0.33}, "threshold_shift_V": 0.499, "largest_force_left_eV_per_angstrom": 0.112, "dopants": {"Ga": {"effective_coordination_number": 3.96, "oxygen_bond_angstrom": 1.86, "share_of_its_oxygens_on_Si": 0.35, "share_of_its_oxygens_on_Hf": 0.42}}, "Si_O_Si_bridges": 43, "oxygens_on_one_Si": 10, "O_O_bonds": 0}, "structure_from_the_learned_potentials": {"cell_angstrom": [10.5, 10.5, 30.0], "elements": "O Si O O O O O O Si Si O O O Si O O O Si O O Si O O O Si Si O Si Si Si Si O O O O O O Si Si O Si O Si O O O O O Si Si O O O Si O O O Si O O Si O Si O O Si Si O O O O O Hf O O O Hf O O O O O O O O O Hf O Hf O O O O O O O Hf O O O O O Hf O Hf O O O Hf O Hf Hf Hf O O O Hf O Hf Hf O O O Hf Hf O Hf O Hf O O Hf O O O Hf O Hf Hf Hf O Hf O O O Ga O O O O O Ga O O Ga O Ga O O O O Ga O Ga Ga O Ga O Ga Ga Ga O Ga O", "tags": "110000110001111101010001101100011000100010010101110001001001010101101000212111222211222212122122111221111212222212121111211221222122111112122111111111111111111111111111111111", "positions_angstrom": [[9.975, 3.861, 12.296], [0.796, 1.086, 9.557], [7.84, 9.416, 5.899], [8.157, 5.403, 7.689], [1.144, 0.239, 6.146], [3.814, 4.537, 5.886], [7.013, 8.993, 10.589], [6.594, 0.92, 9.981], [5.002, 1.686, 6.422], [2.759, 5.348, 6.849], [5.724, 2.92, 5.676], [4.471, 2.378, 13.501], [4.499, 9.748, 10.311], [3.554, 3.718, 13.105], [4.644, 4.717, 12.456], [5.377, 7.838, 12.348], [7.448, 3.324, 9.197], [8.912, 4.926, 11.662], [1.737, 1.59, 8.268], [2.296, 8.153, 11.42], [8.158, 5.497, 6.061], [0.932, 2.723, 5.948], [3.029, 6.828, 6.268], [9.231, 4.993, 10.066], [9.333, 7.691, 13.184], [9.995, 9.21, 8.952], [10.136, 8.489, 10.383], [0.753, 2.88, 12.047], [6.322, 9.556, 6.465], [4.019, 7.942, 6.883], [8.679, 4.283, 8.739], [7.292, 4.626, 11.81], [9.605, 7.389, 14.724], [1.177, 5.092, 6.748], [6.14, 9.698, 8.083], [0.122, 8.522, 5.903], [0.805, 1.689, 13.148], [4.744, 5.787, 8.745], [5.435, 4.437, 6.13], [9.903, 0.354, 9.001], [5.745, 4.551, 11.271], [5.652, 0.36, 5.805], [0.051, 3.935, 6.526], [2.74, 1.288, 15.086], [9.838, 3.474, 7.92], [5.353, 3.146, 10.509], [8.956, 8.503, 7.939], [1.33, 10.461, 10.668], [0.949, 8.965, 11.233], [6.182, 2.328, 9.349], [4.578, 7.365, 8.32], [5.369, 8.294, 6.051], [9.338, 4.465, 5.572], [6.619, 8.851, 12.178], [8.583, 6.984, 5.661], [2.973, 9.179, 6.793], [0.564, 2.366, 10.513], [1.333, 9.26, 6.75], [5.412, 1.902, 7.967], [2.239, 3.586, 12.165], [9.041, 8.372, 6.317], [7.469, 2.026, 14.083], [1.845, 1.586, 6.648], [7.979, 8.528, 12.993], [5.596, 4.886, 7.692], [1.107, 1.344, 14.728], [5.985, 9.919, 9.706], [3.397, 1.702, 6.239], [0.183, 8.699, 12.756], [3.217, 5.222, 8.432], [0.969, 8.95, 8.306], [6.674, 5.241, 5.431], [6.516, 7.78, 24.142], [3.018, 3.003, 17.036], [10.472, 6.042, 24.516], [1.355, 6.193, 20.673], [5.309, 5.327, 17.135], [9.38, 2.565, 20.882], [2.414, 9.538, 24.563], [5.219, 9.529, 24.512], [2.733, 4.282, 22.739], [0.013, 4.294, 22.552], [4.034, 7.759, 19.098], [6.681, 2.562, 20.61], [2.415, 6.032, 24.557], [7.989, 0.784, 22.751], [6.515, 0.781, 24.139], [7.661, 9.534, 24.569], [0.196, 4.272, 20.397], [0.02, 0.785, 22.555], [3.243, 9.449, 16.885], [10.465, 2.545, 24.506], [2.738, 0.783, 22.748], [8.5, 6.457, 17.148], [5.27, 7.775, 22.554], [7.991, 7.788, 22.758], [2.928, 9.376, 18.812], [4.277, 4.411, 18.985], [7.825, 2.164, 16.918], [5.262, 4.28, 22.546], [2.409, 2.537, 24.558], [3.191, 9.524, 13.624], [5.288, 0.773, 20.361], [9.4, 9.526, 21.0], [2.962, 2.737, 19.053], [0.021, 7.799, 22.563], [9.019, 0.722, 19.036], [7.985, 4.289, 22.746], [3.853, 6.032, 23.029], [7.656, 2.534, 24.557], [9.103, 6.038, 23.042], [1.265, 4.286, 24.135], [2.851, 6.03, 19.316], [5.268, 0.776, 22.551], [1.221, 9.666, 19.937], [5.218, 6.025, 24.508], [5.54, 7.743, 20.426], [5.93, 6.741, 15.961], [0.148, 7.853, 20.376], [8.14, 5.972, 19.15], [5.214, 2.533, 24.505], [9.295, 4.212, 18.93], [1.986, 7.469, 15.0], [1.271, 7.788, 24.146], [1.266, 0.786, 24.14], [4.157, 6.012, 20.934], [3.854, 9.533, 23.034], [7.661, 6.031, 24.567], [9.098, 2.538, 23.032], [6.74, 6.013, 20.751], [10.471, 9.546, 24.526], [3.849, 2.534, 23.028], [4.122, 2.581, 20.834], [4.143, 9.549, 20.857], [6.607, 9.508, 20.192], [7.947, 2.558, 19.006], [6.769, 4.387, 18.62], [6.511, 4.282, 24.134], [10.461, 0.767, 20.486], [9.107, 9.538, 23.046], [2.739, 7.785, 22.751], [5.62, 4.306, 20.51], [1.306, 2.219, 20.103], [9.415, 5.991, 20.827], [9.055, 7.922, 19.144], [1.437, 8.932, 14.204], [9.295, 6.369, 12.274], [0.717, 5.413, 16.389], [1.549, 7.563, 18.423], [5.959, 10.238, 12.742], [3.371, 5.914, 17.204], [7.53, 3.238, 15.402], [1.669, 4.371, 18.988], [7.413, 9.499, 17.28], [1.886, 6.914, 16.645], [3.045, 4.067, 14.639], [3.93, 8.868, 11.875], [0.638, 10.339, 15.038], [6.417, 7.073, 18.558], [5.278, 0.791, 15.583], [8.537, 4.594, 14.932], [6.666, 0.686, 16.881], [5.428, 5.721, 10.183], [5.99, 1.296, 13.541], [8.14, 9.559, 19.153], [6.264, 1.19, 18.618], [4.138, 2.583, 15.521], [3.655, 0.792, 18.996], [7.13, 7.712, 16.875], [9.498, 5.842, 15.718], [3.692, 10.179, 15.295], [0.529, 2.558, 15.618], [1.674, 3.9, 16.016], [5.622, 3.703, 15.968]]}, "structure_after_r2SCAN": {"cell_angstrom": [10.5, 10.5, 30.0], "elements": "O Si O O O O O O Si Si O O O Si O O O Si O O Si O O O Si Si O Si Si Si Si O O O O O O Si Si O Si O Si O O O O O Si Si O O O Si O O O Si O O Si O Si O O Si Si O O O O O Hf O O O Hf O O O O O O O O O Hf O Hf O O O O O O O Hf O O O O O Hf O Hf O O O Hf O Hf Hf Hf O O O Hf O Hf Hf O O O Hf Hf O Hf O Hf O O Hf O O O Hf O Hf Hf Hf O Hf O O O Ga O O O O O Ga O O Ga O Ga O O O O Ga O Ga Ga O Ga O Ga Ga Ga O Ga O", "tags": "110000110001111101010001101100011000100010010101110001001001010101101000212111222211222212122122111221111212222212121111211221222122111112122111111111111111111111111111111111", "positions_angstrom": [[10.018, 3.938, 12.278], [0.794, 1.09, 9.542], [7.84, 9.416, 5.899], [8.157, 5.403, 7.689], [1.144, 0.239, 6.146], [3.814, 4.537, 5.886], [7.003, 8.993, 10.565], [6.574, 0.928, 9.997], [5.002, 1.686, 6.422], [2.759, 5.348, 6.849], [5.724, 2.92, 5.676], [4.468, 2.419, 13.346], [4.489, 9.756, 10.28], [3.561, 3.772, 12.977], [4.67, 4.791, 12.413], [5.37, 7.855, 12.34], [7.448, 3.324, 9.197], [8.935, 4.98, 11.644], [1.737, 1.59, 8.268], [2.297, 8.108, 11.334], [8.158, 5.497, 6.061], [0.932, 2.723, 5.948], [3.029, 6.828, 6.268], [9.241, 5.009, 10.05], [9.361, 7.775, 13.103], [9.995, 9.21, 8.952], [10.143, 8.478, 10.367], [0.761, 2.932, 11.991], [6.322, 9.556, 6.465], [4.019, 7.942, 6.883], [8.679, 4.283, 8.739], [7.319, 4.671, 11.799], [9.694, 7.504, 14.638], [1.177, 5.092, 6.748], [6.14, 9.698, 8.083], [0.122, 8.522, 5.903], [0.826, 1.771, 13.119], [4.744, 5.787, 8.745], [5.435, 4.437, 6.13], [9.903, 0.354, 9.001], [5.783, 4.589, 11.246], [5.652, 0.36, 5.805], [0.051, 3.935, 6.526], [2.78, 1.35, 14.998], [9.838, 3.474, 7.92], [5.367, 3.171, 10.512], [8.956, 8.503, 7.939], [1.356, 10.465, 10.635], [0.977, 8.964, 11.171], [6.179, 2.334, 9.345], [4.578, 7.365, 8.32], [5.369, 8.294, 6.051], [9.338, 4.465, 5.572], [6.609, 8.866, 12.151], [8.583, 6.984, 5.661], [2.973, 9.179, 6.793], [0.528, 2.367, 10.491], [1.333, 9.26, 6.75], [5.412, 1.902, 7.967], [2.253, 3.634, 12.04], [9.041, 8.372, 6.317], [7.498, 2.174, 13.794], [1.845, 1.586, 6.648], [7.983, 8.577, 12.963], [5.596, 4.886, 7.692], [1.141, 1.415, 14.685], [5.979, 9.927, 9.69], [3.397, 1.702, 6.239], [0.198, 8.788, 12.686], [3.217, 5.222, 8.432], [0.969, 8.95, 8.306], [6.674, 5.241, 5.431], [6.748, 7.921, 23.917], [3.15, 3.093, 16.888], [10.704, 6.182, 24.29], [1.556, 6.337, 20.496], [5.433, 5.424, 16.907], [9.578, 2.696, 20.665], [2.646, 9.679, 24.337], [5.451, 9.67, 24.286], [2.964, 4.423, 22.513], [0.245, 4.434, 22.327], [4.192, 7.892, 18.9], [6.891, 2.69, 20.349], [2.647, 6.173, 24.331], [8.22, 0.924, 22.526], [6.746, 0.922, 23.913], [7.892, 9.675, 24.343], [0.364, 4.397, 20.177], [0.251, 0.925, 22.33], [3.363, 9.514, 16.682], [10.696, 2.686, 24.281], [2.97, 0.924, 22.522], [8.608, 6.554, 16.946], [5.501, 7.915, 22.328], [8.223, 7.928, 22.532], [3.104, 9.514, 18.609], [4.454, 4.542, 18.776], [7.949, 2.27, 16.639], [5.494, 4.42, 22.32], [2.64, 2.678, 24.332], [3.162, 9.625, 13.47], [5.501, 0.9, 20.126], [9.599, 9.657, 20.775], [3.146, 2.854, 18.883], [0.253, 7.94, 22.337], [9.186, 0.851, 18.797], [8.217, 4.43, 22.52], [4.085, 6.172, 22.804], [7.888, 2.675, 24.332], [9.335, 6.178, 22.816], [1.497, 4.427, 23.91], [3.026, 6.161, 19.132], [5.5, 0.917, 22.325], [1.396, 9.814, 19.704], [5.45, 6.166, 24.282], [5.727, 7.88, 20.195], [6.047, 6.854, 15.763], [0.341, 7.984, 20.135], [8.313, 6.104, 18.932], [5.445, 2.673, 24.279], [9.464, 4.339, 18.707], [2.054, 7.554, 14.836], [1.502, 7.928, 23.92], [1.497, 0.927, 23.915], [4.369, 6.143, 20.716], [4.086, 9.674, 22.809], [7.892, 6.171, 24.341], [9.33, 2.679, 22.807], [6.941, 6.142, 20.531], [10.702, 9.686, 24.301], [4.081, 2.674, 22.802], [4.336, 2.718, 20.625], [4.356, 9.684, 20.643], [6.81, 9.646, 19.952], [8.117, 2.691, 18.714], [6.935, 4.52, 18.375], [6.742, 4.422, 23.908], [10.631, 0.898, 20.257], [9.339, 9.678, 22.821], [2.971, 7.926, 22.525], [5.821, 4.436, 20.278], [1.488, 2.335, 19.897], [9.618, 6.133, 20.591], [9.233, 8.057, 18.914], [1.429, 9.029, 14.131], [9.317, 6.441, 12.217], [0.817, 5.496, 16.241], [1.689, 7.67, 18.248], [5.969, 10.256, 12.72], [3.506, 6.028, 17.009], [7.598, 3.349, 15.137], [1.853, 4.496, 18.816], [7.561, 9.615, 17.03], [2.002, 6.994, 16.476], [3.066, 4.117, 14.509], [3.914, 8.845, 11.8], [0.641, 10.419, 14.995], [6.58, 7.226, 18.357], [5.357, 0.885, 15.397], [8.603, 4.725, 14.724], [6.795, 0.791, 16.63], [5.465, 5.748, 10.161], [6.02, 1.392, 13.325], [8.322, 9.688, 18.877], [6.429, 1.314, 18.369], [4.209, 2.65, 15.354], [3.849, 0.915, 18.792], [7.264, 7.826, 16.651], [9.618, 5.91, 15.544], [3.777, 10.264, 15.092], [0.585, 2.615, 15.612], [1.754, 3.964, 15.91], [5.709, 3.798, 15.744]]}, "run_times": ["melt and quench of 2 cells with the learned potential PET-MAD, 64 runs (174 atoms): 2,351 to 6,699 s each on 4 vCPUs (AMD EPYC, Intel Xeon).", "r²SCAN relaxation, 128 runs (174 atoms): 99 to 1,350 s each on 16 vCPUs (AMD EPYC, Intel Xeon).", "HSE06 single point, 4 runs (174 atoms): 418 to 975 s each on 16 vCPUs (AMD EPYC, Intel Xeon)."]}